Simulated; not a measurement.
{"formula": "Ag3In(PO4)2", "space_group": "C2/m", "property": "orbital make-up of the electronic states", "method": {"name": "r²SCAN, with Löwdin's projections of the states", "program": "our DFT code", "known_error": "In our tests on 61 crystals, our DFT code and VASP agreed within 0.05 eV on a centre and 1 point on a share nine times in ten, but another choice of orbitals often changes a share by 10 to 60% of itself, and typically moves a centre by 0.1 eV, or by 0.3 for an early metal's d and 0.7 for a metal's p."}, "notes": ["Our DFT code projects the states on free atoms' orbitals, made orthogonal by Löwdin's method, and our own script averages over energy, so counts and shares are approximate.", "A shell's centre is the mean energy of the middle 80% of its filled states, over all its element's atoms, and its marks are the means around their 10% and 90% points. Its count includes its share of the bonds, so a formally empty shell has one too.", "What a shell has below the lowest energy that is counted, as in the 2s bands of N, O and F, is left out, so its count can be short.", "Energies are from the valence-band top, and states are counted down to −12 eV, or −17 for In 5s. A shell may have gaps between its marks, so its centre is a mean and needn't be a level. Weight in a distant band can pull a mark far out, and the centre too.", "The shares of the highest filled and the lowest empty state are means over any states that are degenerate with them. Those within 0.3 eV can differ, since a flatter band nearby can outweigh that state.", "These states are calculated without spin–orbit coupling, which would split In 5p.", "The remaining notes are on the crystal's structure and ground state.", "r²SCAN puts Cu's and Ag's filled d levels too high, so such a compound's gap is typically 0.8 to 1.5 eV too narrow, and can close."], "caution": "Some of these results are doubtful; see the notes after them.", "structure": {"cell": {"a": 8.73, "b": 5.52, "c": 7.36, "beta": 94.53}, "sites": [["Ag", "2a", 0, 0, 0], ["Ag", "4i", 0.3378, 0, 0.8298], ["In", "2c", 0, 0, 0.5], ["P", "4i", 0.3386, 0, 0.2926], ["O", "4i", 0.2384, 0, 0.4528], ["O", "4i", 0.2415, 0, 0.109], ["O", "8j", 0.0544, 0.274, 0.7032]], "relaxed_in": "r²SCAN", "starting_structure": "a calculated one from the Materials Project"}, "values": {"filled_shells": {"Ag 4d": {"electrons_per_atom": 9.9, "centre_eV": -1.76, "lower_mark_eV": -3.4, "upper_mark_eV": -0.7}, "In 5s": {"electrons_per_atom": 0.5, "centre_eV": -7.49, "lower_mark_eV": -9.5, "upper_mark_eV": -3.9}, "In 5p": {"electrons_per_atom": 0.8, "centre_eV": -5.88, "lower_mark_eV": -8.7, "upper_mark_eV": -3.1}, "P 3p": {"electrons_per_atom": 1.1, "centre_eV": -6.04, "lower_mark_eV": -7.1, "upper_mark_eV": -3.3}, "O 2p": {"electrons_per_atom": 5.0, "centre_eV": -3.81, "lower_mark_eV": -7.2, "upper_mark_eV": -1.0}}, "shares_within_0.3_eV_of_the_valence_band_top_percent": {"Ag 4d": 58, "O 2p": 34, "P 3p": 1, "the rest": 6}, "shares_within_0.3_eV_of_the_conduction_band_bottom_percent": {"In 5s": 8, "Ag 4d": 7, "O 2p": 5, "the rest": 79}, "shares_of_the_highest_filled_state_percent": {"Ag 4d": 55, "O 2p": 40, "the rest": 5}, "shares_of_the_lowest_empty_state_percent": {"In 5s": 8, "Ag 4d": 8, "O 2p": 2, "the rest": 81}}, "ground_state": {"method": "r²SCAN", "program": "our DFT code", "energy_above_hull_meV_per_atom": 5, "magnetic_order": "none"}, "notes_on_the_results": {"notes": ["The rest of the states lies in shells that aren't named, such as most elements' outer s, or in no orbital, as between the atoms. At the conduction-band bottom it is so large that the named shells are a poor description. Most metals' empty p shells aren't projected on, so their neighbours' counts and shares take in part of that weight."]}, "run_times": {"this_property": ["Our DFT code, r²SCAN single point with density of states (14 atoms, 144 k-points, 1,152-point k-mesh for the density of states): 17 s on 16 vCPUs (AMD EPYC)."]}}